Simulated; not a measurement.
{"property": "core-level binding energies and their shifts (XPS)", "surface": "hydroxylated monoclinic ZrO₂(-111), with 4.5 bridging OH per nm²", "species": "H2S (hydrogen sulfide), after a reaction on the surface. It is split into SH (bonded to the surface's Zr) and H (bonded to the surface's O). Within the adsorbate 1 S–H bond opened. Within the slab 2 Zr–O bonds opened and 1 Zr–O bond formed.", "structure_from": "r²SCAN+rVV10 in our DFT code relaxed it, after a search with a learned potential. That search was for the whole adsorbate and met this product on the way, so other products may lie lower, and the barrier to it wasn't calculated. In that functional it lies at -1.19 eV from the clean slab and the free adsorbate.", "series": ["Core levels of the products of the adsorption of the hydrides of Si, P, S and Cl on hydroxylated monoclinic ZrO₂(-111), with 4.5 bridging OH per nm², changing the element", "Core levels of the products of the adsorption of the hydrides of group 16 on hydroxylated monoclinic ZrO₂(-111), with 4.5 bridging OH per nm², changing the element", "Core levels of the products of the adsorption of H2S and the thiols, RSH, on hydroxylated monoclinic ZrO₂(-111), with 4.5 bridging OH per nm², changing the group R", "Core levels of the products of the adsorption of H2S on hydroxylated crystalline oxides, changing the oxide", "Core levels of the products of the adsorption of H2S on monoclinic ZrO₂(-111), changing how the surface is ended"], "slab": "The slab was cut from the bulk crystal, with 3 trilayers, of which the lowest is held. Water was split on it, at places that were sought with the learned potential PET-MAD and ranked in r²SCAN+rVV10. Its back has the same ending, which is held too. Here its cell has 14 H, 78 O, 36 Zr and S in all, on 1.33 nm², which makes 0.75 of the added species per nm². Every OH bridges two Zr, whereas half of those on the like face of HfO₂ are terminal, so the two differ in their sites as well as their cation.", "definition": "A binding energy is the energy that takes one electron out of that atom's core shell, with the other electrons relaxed and the nuclei held, as in the main line of an X-ray photoelectron spectrum (XPS). It counts from the clean face's vacuum level, with the substrate's own lines held where they are on the clean face, as spectra are aligned in practice. A measured spectrum counts from the sample's Fermi level, and so lies several eV lower, so it's the distances between the lines here, the substrate's included, that compare with one. A shift is this line less the other, so that a positive one is a higher binding energy. Its initial-state part is the change in the depth of the shell's Kohn–Sham level without a hole, and its final-state part is the rest, which is negative where the hole is better screened. Satellites, multiplets and vibrations are left out.", "method": "Plane-wave PAW DFT in VASP 6.6.1, in r²SCAN, HSE06 and PBEsol, all on that one structure, with a cutoff of 450 eV, real-space projectors, Gaussian smearing of 0.05 eV, the Γ point, and the Coulomb kernel cut off across the vacuum. The PAW files are H, O, Zr_sv and S_GW. Each energy is the difference of two self-consistent total energies, with and without the hole (ΔSCF). The hole is spherical and has no spin, and the rest of the core is frozen. The runs have no spin. The electron leaves the slab. Our own classical correction turns the thin slab, with a hole in every cell, into a thick solid with one hole. It treats the hole as a charge in a layered dielectric (after Komsa and Pasquarello, Phys. Rev. Lett. 110, 095505, 2013), whose permittivity is the slab's own answer to a field in r²SCAN. With a hole the bands' fillings are held, with few or no empty bands, so VASP's warnings of too few bands and of their order are expected. The energy is minimised until a step gains under 3 meV, or for at most 16 steps (twice, if those still gain over 30), in PBEsol from the ground state's orbitals, and then in each other functional from the last one's. That aims at the state which grows out of the ground state, though where the hole pulls an empty level down, electrons can drift into it. Charges are Bader's, from critic2, and count the hole's own. They're only a rough guide to a shift, since a hole makes its atom's basin swell, and the border between two atoms of one element moves easily. So a species' gain of Bader electrons overstates what the hole draws from the slab, most of all where its atom is bonded to the surface. A bond here is a distance within about 0.4 Å of the sum of two covalent radii.", "scale": "The calculation gives only differences, so each functional is made to match one measured line of each element, which no shift depends on: S 2p3/2 at 170.2 eV in H2S gas (as given by Jolly, 1980); Zr 3d5/2 at 178.8 eV from the Fermi level in zirconium (as given by the X-Ray Data Booklet), with HSE06 made to match r²SCAN on ZrCl4 gas instead; O 1s at 539.9 eV in H2O gas (as given by Ozaki et al., 2016). ", "known_errors": "Our lab check was on OH, water and small molecules on oxides, half of them on TiO₂. r²SCAN missed 14 measured shifts between two lines of one element in one sample by 0.30 eV on average, or 11% of their mean size (HSE06 by 0.31 eV and PBEsol by 0.29 eV), and by 1.1 at most, and had the right sign in 14 of the 14 of 0.2 eV or more. It missed 4 distances between lines of unlike elements by 0.34 eV on average, or 0.16% (HSE06 by 0.26 eV and PBEsol by 0.53 eV), and by 0.5 at most. That met our own marks. It had no case like this one, with such a species on this sort of substrate, so these values' errors may be larger. A transition metal's own line in a compound is less sure: r²SCAN missed 6 measured shifts of Ti, Cr, Fe and Co between gases by 0.45 eV on average, or 18% (HSE06 by 0.30 eV). The scale of Zr is set in a metallic crystal, and carries over to other materials less well. On such scales r²SCAN's binding energies of gases were off from measurements by -0.1 to +0.1 eV for Sn, -1.2 to -0.3 eV for Ti, -1.1 to -0.3 eV for Cr, +0.3 to +0.4 eV for Fe and +0.2 to +0.9 eV for Co (at most 0.3%), and no other element was tested. A distance between such a line and another element's has that error too, and shifts between like compounds should be surer. On the molecules by which we chose the PAW files, r²SCAN's shifts differed on average from those of all-electron PySCF, whose whole core relaxes, by 0.29 eV for S (6%; 6 molecules; 0.05 eV in the final-state part alone), 0.05 eV for Zr (2%; 4 molecules; 0.05 eV in the final-state part alone) and 0.03 eV for O (2%; 8 molecules; 0.05 eV in the final-state part alone). In tests on a few insulators and semiconductors, a line moved by 0.03 eV on average and 0.16 at most with the holes twice as far apart, at the same coverage (21 holes, in PBEsol); by 0.03 eV on average and 0.10 at most with a thicker slab (9 holes, in PBEsol); by 0.01 eV on average and 0.08 at most with a finer k-mesh (15 holes, in PBEsol); by 0.03 eV on average and 0.13 at most with a cutoff of 600 eV and exact projectors (9 holes, in r²SCAN). Between our thin slabs of one compound, the distance of the substrate's own lines from each other varies by up to about 0.4 eV (0.7 in SrTiO₃). No shift of a surface species from a free molecule was checked against measurements, and such a one also has the error of the face's vacuum level. The lines are for this coverage, and include the field of the species in the other cells. In three PBEsol tests outside metals, a quarter of the coverage moved a line by 0.14 to 0.37 eV, or 14 to 27% of the species' change to the vacuum level. A line also depends on its structure: bonds 0.02 Å shorter moved one molecule's Hf 4f by 0.22 eV.", "substrate": {"about": "Its own lines are of a hole on one atom near the clean slab's middle, which is only 5 Å under its outermost atoms, moved by their initial-state shifts to the mean of that element's atoms there.", "binding_energy_eV": {"Zr 3d5/2": {"r²SCAN": 186.1, "HSE06": 186.12, "PBEsol": 185.78}, "O 1s": {"r²SCAN": 534.66, "HSE06": 534.63, "PBEsol": 534.83}}, "standard_deviation_of_those_atoms'_levels_in_r²SCAN_eV": {"Zr": 0.05, "O": 0.22}, "electronic_permittivity_in_the_slab's_middle_in_r²SCAN": 4.9, "change_of_the_vacuum_level_from_the_clean_face's_in_r²SCAN_eV": 0.14}, "lines": [{"line": "S 2p3/2", "atom": "S1", "which_is": "S in SH, bonded to H, and to 2 Zr of the surface", "atoms_like_it_with_itself": 1, "bond_lengths_ang": {"H": [1.34], "surface Zr": [2.78, 3.0]}, "hydrogen_bonds": ["accepted from O, 2.39 Å from the H"], "height_over_the_clean_face's_outermost_heavy_atom_ang": 0.7, "binding_energy_eV": {"r²SCAN": 166.47, "HSE06": 166.51, "PBEsol": 166.56}, "shifts": [{"from": "free H2S's S bonded to 2 H", "eV": {"r²SCAN": -3.73, "HSE06": -3.69, "PBEsol": -3.64}, "initial-state_part_in_r²SCAN_eV": -1.13, "final-state_part_in_r²SCAN_eV": -2.6}], "in_r²SCAN": {"bader_charge_without_and_with_the_hole_e": [-0.59, -0.35], "species'_gain_of_bader_electrons_with_the_hole": 0.3, "correction_for_the_hole's_images_already_included_eV": 2.44}}, {"line": "Zr 3d5/2", "atom": "Zr2", "which_is": "surface Zr bonded to 6 O, and to S of the species", "atoms_like_it_with_itself": 2, "bond_lengths_ang": {"O": [2.06, 2.13, 2.15, 2.19, 2.2, 2.22], "species S": [2.78]}, "height_over_the_clean_face's_outermost_heavy_atom_ang": -1.8, "binding_energy_eV": {"r²SCAN": 186.09, "HSE06": 186.1, "PBEsol": 185.78}, "shifts": [{"from": "the substrate's own line", "eV": {"r²SCAN": -0.02, "HSE06": -0.02, "PBEsol": -0.01}, "initial-state_part_in_r²SCAN_eV": 0.02, "final-state_part_in_r²SCAN_eV": -0.04}], "in_r²SCAN": {"bader_charge_without_and_with_the_hole_e": [2.59, 2.6], "range_of_the_like_atoms'_initial-state_shifts_from_this_one_eV": [0.0, 0.35], "correction_for_the_hole's_images_already_included_eV": 2.21}}, {"line": "O 1s", "atom": "O3", "which_is": "surface O bonded to 2 H and Zr", "atoms_like_it_with_itself": 1, "bond_lengths_ang": {"H": [0.98, 0.98], "Zr": [2.34]}, "hydrogen_bonds": ["donated to O, 2.01 Å from the H", "donated to S, 2.39 Å from the H"], "height_over_the_clean_face's_outermost_heavy_atom_ang": 0.6, "binding_energy_eV": {"r²SCAN": 537.83, "HSE06": 537.86, "PBEsol": 537.74}, "shifts": [{"from": "the substrate's own line", "eV": {"r²SCAN": 3.17, "HSE06": 3.23, "PBEsol": 2.91}, "initial-state_part_in_r²SCAN_eV": 1.28, "final-state_part_in_r²SCAN_eV": 1.89}], "in_r²SCAN": {"bader_charge_without_and_with_the_hole_e": [-1.34, -0.9], "correction_for_the_hole's_images_already_included_eV": 2.44}}, {"line": "Zr 3d5/2", "atom": "Zr4", "which_is": "surface Zr bonded to 7 O", "atoms_like_it_with_itself": 1, "bond_lengths_ang": {"O": "2.05 to 2.34"}, "height_over_the_clean_face's_outermost_heavy_atom_ang": -1.6, "binding_energy_eV": {"r²SCAN": 185.89, "HSE06": 185.91, "PBEsol": 185.59}, "shifts": [{"from": "the substrate's own line", "eV": {"r²SCAN": -0.21, "HSE06": -0.22, "PBEsol": -0.19}, "initial-state_part_in_r²SCAN_eV": -0.34, "final-state_part_in_r²SCAN_eV": 0.13}], "in_r²SCAN": {"bader_charge_without_and_with_the_hole_e": [2.66, 2.72], "correction_for_the_hole's_images_already_included_eV": 2.18}}], "agreement_of_the_functionals": {"shifts_whose_sign_they_agree_on": 3, "shifts_whose_sign_they_disagree_on": 0, "other_shifts_within_0.1_eV_of_zero_in_one_or_more": 1, "their_mean_span": "0.11 eV, or 6% of the shifts' mean size"}, "clean_face's_top_atoms'_binding_energies_in_r²SCAN_eV": ["O bonded to H and 2 Zr, 0.0 Å deep: 535.68", "O bonded to H and 2 Zr, 0.3 Å deep: 536.22", "Zr bonded to 7 O, 1.2 Å deep: 186.55", "O bonded to 3 Zr, 1.2 Å deep: 534.07", "Zr bonded to 6 O, 1.7 Å deep: 185.88", "O bonded to 4 Zr, 2.6 Å deep: 534.58", "Zr bonded to 7 O, 2.0 Å deep: 186.24", "O bonded to 3 Zr, 1.8 Å deep: 534.34", "O bonded to 3 Zr, 2.8 Å deep: 534.17"], "structure": {"about": "In Å, with z along the outward normal. The atoms with lines are numbered, and the rest of the species and the slab's nearest atoms follow.", "cell_ang": [[11.97, 0.0, 0.0], [-4.981, 11.115, 0.0], [0.0, 0.0, 22.0]], "atoms": ["S1 0.00 0.00 0.00", "Zr2 -0.71 -1.13 -2.44", "O3 -3.19 0.57 -0.05", "Zr4 -3.85 0.10 -2.24", "H 0.46 -1.18 0.45", "H -2.86 1.48 -0.15", "H -2.38 0.08 0.20", "O -3.90 -0.31 -4.25", "O -4.25 2.10 -2.04", "O -2.60 -1.72 -1.89", "O -5.12 -1.45 -1.59", "O -1.85 0.69 -2.56", "O -0.35 -3.13 -3.05", "O 0.56 0.46 -3.26", "O 1.36 -1.65 -1.88", "O -1.12 -1.19 -4.62", "O -6.00 0.56 -2.99", "O -1.82 3.02 -0.93", "Zr 2.25 0.39 -1.95", "O 1.21 2.28 -1.62", "Zr -0.01 -3.03 -5.15", "Zr -5.64 0.67 -5.10", "Zr -6.89 -1.42 -2.68", "Zr -0.60 2.30 -2.69", "H -1.89 -3.69 -0.42", "Zr 0.19 0.37 -5.45", "Zr -4.14 -3.35 -1.93", "O 1.32 -1.46 -5.28", "H -1.30 3.51 -0.28"]}, "run_times": ["the ground state of a slab in VASP, in PBEsol and then r²SCAN and then HSE06, with its answer to a field (129 atoms): 3,729 s on 16 vCPUs (AMD EPYC).", "a core hole of a slab in VASP, in PBEsol and then r²SCAN and then HSE06, 4 runs (129 atoms): 2,079 to 2,618 s each on 16 vCPUs (AMD EPYC, Intel Xeon)."]}